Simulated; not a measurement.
{"material": "Ni₃Al with Zn on 3 of 15 Ni sites and Pb on 1 of 5 Al sites", "family": "alloyed compounds of solder joints and wire bonds", "design": {"compound": "Ni3Al", "pad_additive": "Zn", "pad_percent": 20, "solder_additive": "Pb", "solder_percent": 20}, "formula": "Ni12Zn3Al4Pb", "started_from": "a structure of the plain compound from a list of calculated crystals, which a learned potential may have relaxed", "space_group_of_that_start": "Pm-3m", "method": "r²SCAN, at 0 K, with the cell and atoms relaxed and without spin–orbit coupling", "check_against_measurements": {"summary": "For plain compounds the change of volume passed its check against diffraction, where differences between two missed by 1.6 percentage points (root mean square, 106 crystals), or 2.1 for those of Fe and Co (19). So did an additive's effect on it in alloys without Fe or Co, missing by 0.8 in 10 series. The heat was compared with calorimetry on 52 crystals, and on 11 additions, whose effects it missed by 3.7 kJ for each mole of atoms, against a bar of 2.5, and the energy above rivals is unchecked.", "properties": {"change of volume": {"bar": "missed, with an error in an additive's effect of 1.01 percentage points in alloys with Fe or Co, the only ones that missed, against a bar of 1 and 1.7 for predicting no change", "least_change_taken_as_resolved": "2.2 percentage points"}, "heat of reaction": {"bar": "missed, with an error in a change of 11 kJ for each mole of atoms, against a bar of 8 and 27 for predicting no change", "least_change_taken_as_resolved": "11.1 kJ/mol of atoms"}}}, "warnings": "The compound is in the lowest of the ordered structures that were tried, which isn't always the one that is known, and it may form only when hot or under pressure. Most measured compounds of Cu, Ni, Fe and Co give out more heat than is calculated, so a positive heat needn't mean that one doesn't form. The rivals are the elements and a list of binary compounds, calculated in the same way, with no solid solutions or ternary compounds. Phonons aren't tested.", "volume_change_on_forming_from_the_solid_elements_percent": -10.33, "heat_of_formation_kJ_per_mole_of_atoms": -30.04, "energy_above_its_rivals_kJ_per_mole_of_atoms": 7.83, "rivals_lowest_mixture_by_shares_of_the_atoms": {"Pb": 0.05, "Ni3Al": 0.35, "Ni5Al3": 0.3, "NiZn": 0.3}, "largest_move_of_an_atom_on_relaxing_angstrom": 0.16, "largest_strain_of_the_cells_shape_percent": 7.1, "passes_the_test_of_stability": false, "test_of_stability": "On relaxing, no atom moves by over 0.6 Å and the cell's shape strains by at most 12%. The crystal also lies at most 5 kJ for each mole of atoms above its rivals, or, if the compound without additives already lies above its own rivals, at most 5 kJ more than that.", "volume_cubic_angstrom_per_atom": 11.85, "density_g_per_cm3": 8.517, "structure_before_relaxing": {"cell_angstrom": [[7.6823, -2.5608, 0.0], [7.6823, 2.5608, 0.0], [-1.7072, 0.0, 6.0358]], "symbols": ["Al", "Ni", "Ni", "Ni", "Al", "Ni", "Ni", "Zn", "Al", "Ni", "Ni", "Zn", "Pb", "Ni", "Ni", "Ni", "Al", "Ni", "Ni", "Zn"], "fractional_positions": [[0.0, 0.0, 0.0], [0.9, 0.4, 0.1], [0.8, 0.3, 0.7], [0.5, 0.5, 0.0], [0.2, 0.2, 0.8], [0.1, 0.6, 0.9], [0.0, 0.5, 0.5], [0.7, 0.7, 0.8], [0.4, 0.4, 0.6], [0.3, 0.8, 0.7], [0.2, 0.7, 0.3], [0.9, 0.9, 0.6], [0.6, 0.6, 0.4], [0.5, -0.0, 0.5], [0.4, 0.9, 0.1], [0.1, 0.1, 0.4], [0.8, 0.8, 0.2], [0.7, 0.2, 0.3], [0.6, 0.1, 0.9], [0.3, 0.3, 0.2]]}, "structure_after_relaxing": {"cell_angstrom": [[7.2262, -2.6529, 0.2605], [7.2262, 2.6529, 0.2605], [-1.4012, 0.0, 6.1307]], "symbols": ["Al", "Ni", "Ni", "Ni", "Al", "Ni", "Ni", "Zn", "Al", "Ni", "Ni", "Zn", "Pb", "Ni", "Ni", "Ni", "Al", "Ni", "Ni", "Zn"], "fractional_positions": [[0.00115, 0.00115, 0.02035], [0.91418, 0.39376, 0.08033], [0.80685, 0.28981, 0.71203], [0.49632, 0.49632, -0.00527], [0.19878, 0.19878, 0.7766], [0.10077, 0.59774, 0.9055], [0.0153, 0.50024, 0.49659], [0.70348, 0.70348, 0.79899], [0.40358, 0.40358, 0.6195], [0.28981, 0.80685, 0.71203], [0.18316, 0.69869, 0.30651], [0.9004, 0.9004, 0.61175], [0.59714, 0.59714, 0.38517], [0.50024, 0.0153, 0.49659], [0.39376, 0.91418, 0.08033], [0.10025, 0.10025, 0.39818], [0.79852, 0.79852, 0.19682], [0.69869, 0.18316, 0.30651], [0.59774, 0.10077, 0.9055], [0.29988, 0.29988, 0.19598]]}, "additives_sites": "One ordered arrangement, the lowest that the learned potential PET-MAD found on relaxing candidates. It also gave the starting volume.", "run_times": ["search of arrangements with the learned potential PET-MAD (20 atoms): 77 s on 16 vCPUs (AMD EPYC).", "r²SCAN relaxation of the cell, 2 runs (20 atoms): 913 to 1,141 s each on 16 vCPUs (Intel Xeon).", "r²SCAN bands in the DFT code (20 atoms): 123 s on 16 vCPUs (Intel Xeon)."]}